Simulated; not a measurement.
{"formula": "TaPd12Sn3", "space_group": "P4/mmm", "property": "plasma frequency and Fermi velocity", "method": {"name": "r²SCAN", "program": "The DFT code and BoltzTraP2 26.3.1", "known_error": "In our tests on 28 metals, its plasma frequencies missed the measured ones by 13% in the median and were mostly too high, most of all in the magnets Fe and FeSn, at 1.7 and 2.6 times the measured."}, "notes": ["BoltzTraP2 interpolated the bands from 207 irreducible k-points. The sums over the Fermi surface are at 300 K, without spin–orbit coupling. The plasma frequency is Drude's, unscreened. All electrons are taken to have one mean free path λ, which isn't calculated. Correlations that make electrons heavier are left out."], "structure": {"cell": {"a": 3.979, "c": 15.98}, "sites": [["Ta", "1a", 0, 0, 0], ["Pd", "1c", 0.5, 0.5, 0], ["Pd", "1d", 0.5, 0.5, 0.5], ["Pd", "2h", 0.5, 0.5, 0.2452], ["Pd", "4i", 0, 0.5, 0.1179], ["Pd", "4i", 0, 0.5, 0.3738], ["Sn", "1b", 0, 0, 0.5], ["Sn", "2g", 0, 0, 0.252]], "relaxed_in": "r²SCAN", "starting_structure": "a calculated one from the Alexandria database"}, "values": {"plasma_frequency_eV": 2.18, "rms_fermi_velocity_1e5_m_per_s": 4.43, "resistivity_times_mean_free_path_1e-16_ohm_m2": 47.6, "lowest_plasma_frequency_eV": 0.98, "highest_plasma_frequency_eV": 2.58, "resistivity_times_mean_free_path_along_best_axis_1e-16_ohm_m2": 34.0, "resistivity_times_mean_free_path_along_worst_axis_1e-16_ohm_m2": 243}, "ground_state": {"method": "r²SCAN", "program": "dft", "energy_above_hull_meV_per_atom": 0, "magnetic_order": "none"}, "notes_on_the_results": {"notes": ["The plasma frequency is 2.58 eV in the ab plane and 0.98 along c, with a root mean square of 2.18. On their own k-mesh, these sums have 0.15 states per eV and atom at the Fermi level.", "The resistivity times λ is 34.0 × 10⁻¹⁶ Ω m² in the ab plane and 243 along c, with a harmonic mean of 47.6."]}, "run_times": {"this_property": ["r²SCAN single point with band energies, 5 runs (16 atoms, 196 k-points): from 7 s (bands at 40 k-points) to 56 s (bands at 98 k-points) on 16 vCPUs, summing to 2.6 min.", "BoltzTraP2, band interpolation and Boltzmann transport, 3 runs (16 atoms, 9 bands): from 3 s (40 irreducible k-points) to 4 s (207 irreducible k-points) on 4 vCPUs (AMD EPYC), summing to 11 s.", "Together these used 43 vCPU-minutes."]}}